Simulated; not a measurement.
{"formula": "Ba3CeZrS6", "space_group": "R-3c", "property": "a calculation that gave no result", "of": {"calculation": "harmonic phonons", "settings": {"functional": "r2SCAN", "listed": true}}, "method": {"name": "harmonic phonons, for the crystal as relaxed in r²SCAN+rVV10", "program": "dft"}, "notes": ["The remaining notes are on the crystal's structure and ground state.", "r²SCAN leaves the 4f electron of trivalent Ce at the Fermi level, which can make an insulator a metal. A partly filled 4f shell has several states in r²SCAN, and a calculation can end in one that is up to 0.1 eV per atom above the lowest.", "Beside the open 4f shell of trivalent Ce, Eu or Yb, the gap in r²SCAN+rVV10 usually opens at the 4f levels, and was 4 to 8 times too narrow in our tests on five oxides.", "r²SCAN+rVV10 can choose the wrong magnetic order, or give one to a crystal that really has none."], "structure": {"cell": {"a": 12.179, "c": 13.916}, "sites": [["Ba", "18e", 0.373, 0, 0.25], ["Ce", "6a", 0, 0, 0.25], ["Zr", "6b", 0, 0, 0], ["S", "36f", 0.0258, 0.1841, 0.3894]], "relaxed_in": "r²SCAN+rVV10", "starting_structure": "a guess, made by putting other elements into another crystal's structure, and relaxing or resizing it with learned potentials"}, "ground_state": {"method": "r²SCAN+rVV10", "program": "dft", "energy_above_hull_meV_per_atom": 0, "magnetic_order": "antiferromagnetic"}, "notes_on_the_results": {"notes": ["The spectrum isn't settled, since with the k-points and the smearing of the runs for the forces, and no atom moved, a moment ended 0.4 μB from its value in the relaxed crystal."]}, "run_times": {"this_calculation": ["r²SCAN+rVV10 single point (44 atoms, 48 k-points, spin-polarised): 15 min on 16 vCPUs (AMD EPYC)."]}}